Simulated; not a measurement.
{"formula": "Sc3MnPd12", "space_group": "P4/mmm", "property": "magnetocrystalline anisotropy and orbital moments", "method": {"name": "r²SCAN with spin–orbit coupling, in the projected form, by second variation, summed by tetrahedra", "program": "dft", "known_error": "On 20 ferromagnetic metals in our tests, given their measured structures and orders, it had the measured easy direction for 16 and the anisotropy constant within a factor of two for 10, but another order can reverse its sign. r²SCAN has no unique form for spins that can tilt. On 60 random magnets with small cells, in the DFT code but with smearing, older PAW data and coarser k-meshes, the spin–orbit part in its multicollinear form, which we trust less, differed from the projected form's by a median of 21%, and had the other sign for 6. In the projected form, second variation came within 10% of self-consistent runs for 56 of the 58 of those that had both."}, "notes": ["These values belong to the calculated collinear order, which may well not be the real one, and another order would have others.", "The anisotropy is for 0 K, and includes the dipolar energy. We haven't tested the orbital moments against measurements.", "An element's sites are numbered as they come in the structure.", "The remaining notes are on the crystal's structure and ground state.", "r²SCAN can give a metal moments that are too large, or that the real one lacks, and can choose the wrong order."], "caution": "Some of these results are doubtful; see the notes after them.", "values": {"anisotropy_constant_MJ_per_m3": -0.014, "anisotropy_energy_meV_per_magnetic_atom": -0.022, "easy_plane_at_right_angles_to": "c", "direction_is_clear_of_the_k_point_error": false, "spin_magnetisation_T": 0.22, "orbital_moments_μB": {"spins along c": {"Sc2": 0.002, "Mn": 0.013, "Pd2": 0.004, "Pd3": 0.002, "Pd5": 0.006}, "spins along a": {"Sc2": 0.002, "Mn": 0.013, "Pd2": 0.006, "Pd3": 0.001, "Pd5": 0.004}}}, "structure": {"cell": {"a": 3.958, "c": 15.817}, "sites": [["Sc", "1a", 0, 0, 0], ["Sc", "2g", 0, 0, 0.2525], ["Mn", "1b", 0, 0, 0.5], ["Pd", "1c", 0.5, 0.5, 0], ["Pd", "1d", 0.5, 0.5, 0.5], ["Pd", "2h", 0.5, 0.5, 0.252], ["Pd", "4i", 0, 0.5, 0.1261], ["Pd", "4i", 0, 0.5, 0.3781]], "relaxed_in": "r²SCAN", "starting_structure": "a calculated one from the Alexandria database"}, "ground_state": {"method": "r²SCAN", "program": "dft", "energy_above_hull_meV_per_atom": 6, "magnetic_order": "ferromagnetic", "kind_of_order_is_decided_in_this_method": false}, "notes_on_the_results": {"notes": ["Spin–orbit coupling is added to the collinear state by second variation. In r²SCAN the spin moments within atomic spheres are Mn 4.20, Pd2 0.12, Pd5 0.09 μB.", "The spins come out lying in the plane at right angles to c. Along c they cost 0.0217 meV per magnetic atom more, so K = −0.0140 MJ/m³, to within about 0.0202 from the k-points and how they are summed. K is too near its error, so which direction is easier isn't settled.", "In meV per magnetic atom, the energy along a less that along c is made of +0.006 from spin–orbit coupling in second variation with smearing, +0.062 from removing the smearing and −0.090 from the dipolar fields between the atoms (without a sample's shape). Half the change in each element's spin–orbit energy is Sc +0.001, Mn +0.039, Pd −0.030. That splits what two elements cause together equally between them, and would add up to the first part if second order were exact. The shares leave out what removing the smearing adds, so they are at best a rough guide to which element causes the anisotropy.", "Orbital moments are means over a site's atoms, projected on orthogonalised (Löwdin) atomic orbitals, in second variation, and positive where parallel to the atom's spin.", "The anisotropy field 2|K|/M would be 0.161 T, but no field, magnetic hardness or energy product is given as a value, since K's sign isn't settled.", "The elements' parts nearly cancel, so second variation may be far off a self-consistent result.", "The dipolar part is summed over the spin density of the run without spin–orbit coupling. It leaves out each atom's field on itself, taking an atom to be all the points that lie nearest to it.", "In its projected form, r²SCAN sees the spin density only along the direction that is being tested, so a tilt of the spins away from that direction has no exchange field.", "By the DFT code's own check, second variation's spin–orbit part may be off even in sign, through terms of higher order in the coupling or too coarse a k-mesh.", "The finest k-mesh has 1,600 points. The directions' energies are summed on it by tetrahedra, which have no smearing but converge more slowly with the k-mesh. The density, the spin and orbital moments and the elements' shares have a Gaussian smearing of 0.1 eV. The PAW data and the cutoff, of 528 eV, are the defaults of the DFT code.", "The remaining notes are on the crystal's structure and ground state.", "The magnetic order is undecided, since the lowest states are too close to rank with confidence."]}, "run_times": {"this_property": ["r²SCAN single point (16 atoms, 200 k-points, spin-polarised): 25 s on 8 vCPUs (Intel Xeon).", "NumPy and SciPy, dipolar sum over the spin density: 6 s on 8 vCPUs (Intel Xeon).", "r²SCAN single point with force-theorem magnetic anisotropy, continued from the converged state (16 atoms, 200 k-points, 1,600-point k-mesh for the non-self-consistent bands, spin-polarised): 3.5 min on 8 vCPUs (Intel Xeon).", "Together these used 32 vCPU-minutes."]}}